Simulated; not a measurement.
{"formula": "BiI3", "space_group": "P-31m", "property": "phonon spectrum", "method": {"name": "harmonic phonons by finite displacements in r²SCAN+rVV10", "program": "The DFT code for the forces and phonopy 4.13 for the dynamical matrices, with our own scripts for the force constants, their interpolation and the sums", "known_error": "In our tests of r²SCAN on insulators without moments, the highest optical frequency at Γ, without any longitudinal shift, was typically 1.3% from the measured one (91 crystals) and the entropy at 298 K 1.2% (62), with nine in ten within about 6 and 4%, but one soft polar mode was 30% too low. Those tests had phonopy's usual interpolation, and not this one, which hasn't been tested against measurement. It's least sure for the softest sound waves, which it can make too stiff or too soft, and so for the displacements, above all in layers, chains or molecules."}, "notes": ["The force constants are from frozen waves at 4 distinct wavevectors, on a superlattice that is at least 14 Å across.", "The LO–TO splitting is from Born charges and ε∞ found by perturbation theory with r²SCAN.", "The optical frequencies at Γ are without the shift of the longitudinal modes.", "The sums over the modes are given whether or not the crystal survives to each temperature, and leave out anharmonicity and thermal expansion.", "An instability between the calculated wavevectors could be missed, as could a weak one to a uniform strain.", "The Debye temperature is that of a Debye spectrum with the same mean frequency, and can lie far from the usual one, which rests on the sound waves.", "The vibrations are calculated without spin–orbit coupling, which can shift them with such heavy atoms.", "The remaining notes are on the crystal's structure and ground state.", "Without spin–orbit coupling, the gap in r²SCAN+rVV10 of a compound of Pb, Bi or Po can be far wider than the real one, as it is in PbTe and Bi₂Te₃.", "With spin–orbit coupling a gap in r²SCAN+rVV10 is usually too narrow, so it needn't be nearer the real one than the gap without."], "values": {"has_imaginary_modes": false, "highest_frequency_cm-1": 152, "optical_frequencies_at_gamma_cm-1": [35, 36, 45, 45, 48, 48, 56, 56, 58, 65, 81, 81, 96, 96, 105, 105, 108, 112, 116, 116, 139], "highest_longitudinal_frequency_at_gamma_cm-1": 151, "frequencies_at_zone_boundary_cm-1": {"A": [14, 14, 28, 31, 31, 36, 46, 50, 56, 56, 58, 58, 70, 85, 85, 94, 94, 106, 106, 106, 109, 119, 119, 152], "M": [19, 20, 26, 39, 40, 40, 43, 44, 49, 52, 55, 57, 69, 83, 92, 94, 101, 106, 109, 109, 113, 121, 133, 137], "L": [23, 28, 29, 35, 37, 37, 43, 43, 47, 47, 58, 58, 67, 87, 92, 94, 100, 102, 108, 109, 110, 127, 129, 130]}, "dispersion_cm-1": {"(ζ, 0, 0)": {"ζ = 0": [0, 0, 0, 35, 36, 45, 45, 48, 48, 56, 56, 58, 65, 81, 96, 96, 102, 105, 108, 112, 116, 116, 134, 139], "ζ = 1/8*": [7, 9, 15, 34, 37, 44, 44, 48, 49, 54, 55, 58, 67, 81, 95, 95, 101, 104, 108, 112, 116, 118, 135, 137], "ζ = 1/4*": [13, 16, 27, 33, 37, 42, 43, 48, 49, 52, 55, 58, 70, 82, 92, 95, 101, 104, 108, 111, 115, 122, 134, 136], "ζ = 3/8*": [17, 18, 29, 36, 39, 41, 43, 45, 49, 53, 55, 57, 70, 83, 91, 94, 101, 105, 109, 110, 114, 122, 132, 137], "ζ = 1/2": [19, 20, 26, 39, 40, 40, 43, 44, 49, 52, 55, 57, 69, 83, 92, 94, 101, 106, 109, 109, 113, 121, 133, 137]}, "(ζ, ζ, 0)": {"ζ = 0": [0, 0, 0, 35, 36, 45, 45, 48, 48, 56, 56, 58, 65, 81, 96, 96, 102, 105, 108, 112, 116, 116, 134, 139], "ζ = 1/6*": [15, 19, 29, 32, 39, 42, 42, 47, 50, 52, 55, 57, 71, 84, 90, 94, 101, 104, 109, 110, 113, 124, 131, 137], "ζ = 1/4*": [20, 23, 29, 34, 40, 40, 44, 44, 50, 54, 56, 57, 75, 86, 86, 94, 101, 105, 108, 108, 110, 127, 127, 139], "ζ = 1/3*": [24, 24, 27, 36, 36, 40, 44, 44, 52, 54, 54, 57, 82, 84, 84, 93, 102, 106, 106, 108, 108, 127, 127, 140], "ζ = 1/2": [19, 20, 26, 39, 40, 40, 43, 44, 49, 52, 55, 57, 69, 83, 92, 94, 101, 106, 109, 109, 113, 121, 133, 137]}, "(0, 0, ζ)": {"ζ = 0": [0, 0, 0, 35, 37, 45, 45, 48, 48, 56, 56, 58, 65, 81, 81, 96, 96, 105, 105, 108, 112, 116, 116, 151], "ζ = 1/8*": [7, 7, 11, 35, 37, 41, 41, 51, 51, 56, 56, 58, 66, 82, 82, 95, 95, 105, 105, 108, 112, 117, 117, 151], "ζ = 1/4*": [12, 12, 20, 35, 36, 36, 40, 54, 54, 56, 57, 57, 68, 83, 83, 94, 94, 105, 105, 107, 111, 118, 118, 151], "ζ = 3/8*": [14, 14, 26, 32, 32, 36, 43, 53, 56, 56, 58, 58, 70, 84, 84, 94, 94, 106, 106, 106, 110, 118, 118, 151], "ζ = 1/2": [14, 14, 28, 31, 31, 36, 46, 50, 56, 56, 58, 58, 70, 85, 85, 94, 94, 106, 106, 106, 109, 119, 119, 152]}}, "density_of_states": {"bin_width_cm-1": 10, "percent_of_modes": [0, 3, 8, 13, 13, 14, 1, 3, 6, 8, 17, 3, 6, 4, 1, 0]}, "mean_frequency_cm-1": 73, "mean_frequency_by_element_cm-1": {"Bi": 75, "I": 72}, "debye_temperature_of_the_mean_frequency_K": 139, "widest_gap_cm-1": 0, "zero_point_energy_meV_per_atom": 13.5, "vibrational_free_energy_meV_per_atom": {"50 K": 10, "100 K": -1, "200 K": -40, "298 K": -92, "600 K": -293, "1000 K": -621}, "vibrational_entropy_J_per_K_mol_atoms": {"50 K": 14.8, "100 K": 28.8, "200 K": 45.1, "298 K": 54.9, "600 K": 72.2, "1000 K": 84.9}, "isochoric_heat_capacity_J_per_K_mol_atoms": {"50 K": 17.3, "100 K": 22.4, "200 K": 24.3, "298 K": 24.6, "600 K": 24.9, "1000 K": 24.9}, "isochoric_specific_heat_at_298_K_J_per_g_K": 0.167, "mean_on_site_force_constant_N_per_m": {"Bi": 90, "I": 47}, "rms_displacement_along_one_axis_at_298_K_Å": {"Bi": 0.149, "I": 0.166}, "rms_displacement_along_one_axis_at_0_K_Å": {"Bi": 0.041, "I": 0.05}, "rms_displacement_by_axis_at_298_K_Å": {"Bi": {"c": 0.159, "perpendicular to c": 0.143}, "I": {"c": 0.165, "perpendicular to c": 0.167}}}, "measured": ["Measured on BiI3 (trigonal, D0_5 type, R-3): heat capacity 105.9 J/(mol K) (298.15 K).", "Measured on BiI3 (trigonal, D0_5 type, R-3): heat capacity 26.48 J/(K·mol of atoms) (298.15 K).", "Measured on BiI3 (AsI3 type, R-3): standard entropy 53.7 cal/(mol K), or 56.2 J/(K·mol of atoms) (298 K).", "Measured on BiI3 (R-3): standard entropy 224.7 J/(mol K) (298 K)."], "structure": {"cell": {"a": 7.532, "c": 7.001}, "sites": [["Bi", "2c", "1/3", "2/3", 0], ["I", "6k", 0.3336, 0, 0.2572]], "relaxed_in": "r²SCAN+rVV10", "starting_structure": "a calculated one from the Materials Project"}, "ground_state": {"method": "r²SCAN+rVV10", "program": "dft", "energy_above_hull_meV_per_atom": 0, "magnetic_order": "none"}, "notes_on_the_results": {"notes": ["For the interpolation, each force constant, apart from the dipoles' part, which is summed by Ewald's method, is shared among its pair's periodic images, with weights that fall as the seventh power of their distance, and the shares are then adjusted to meet Born and Huang's conditions of rotational invariance and zero stress. That leaves the modes at the superlattice's own wavevectors as they were calculated.", "The zone's boundary is listed only where a wave doubles the cell. The softest mode there has 59% of its kinetic energy on I and 41% on Bi, and moves the atoms mostly perpendicular to c. Bi moves furthest.", "The spectrum has no gap wider than 6 cm⁻¹.", "The dispersion's lines are in the reciprocal axes of the conventional cell, and run from Γ up to the wave that doubles the primitive cell. A point with * is interpolated, which is least sure for the lowest branches, and can make a real mode imaginary, or an imaginary one real. At ζ = 0 the longitudinal modes have their shift for that direction."]}, "run_times": {"this_property": ["r²SCAN+rVV10 single point, 7 runs (8 atoms, 48 k-points): 20 to 34 s each on 4 vCPUs (AMD EPYC), summing to 2.8 min.", "r²SCAN+rVV10 single point, 17 runs (16 atoms, 24 k-points): 11 to 21 s each on 16 vCPUs (AMD EPYC), summing to 4.1 min.", "r²SCAN DFPT permittivity and Born charges with their ground state (8 atoms, 4×4×4 k-mesh, further k-points of its own for the field's response): 29 s on 16 vCPUs (AMD EPYC).", "phonopy, phonon spectrum and thermal properties from given force constants (8 atoms): 2 s on 4 vCPUs (AMD EPYC).", "phonopy, phonon spectrum and thermal properties from given force constants (8 atoms): 7 s on 1 vCPU (Intel Xeon).", "phonopy, phonon density of states from given force constants (8 atoms): 2 s on 1 vCPU (Intel Xeon).", "phonopy, phonon dispersion from given force constants (8 atoms): 1 s on 1 vCPU (Intel Xeon).", "Together these used 85 vCPU-minutes."]}}